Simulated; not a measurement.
{"formula": "CaFeO2I", "space_group": "C2/m", "property": "orbital make-up of the electronic states", "method": {"name": "r²SCAN+U (U = 2.5 eV on Fe), with Löwdin's projections of the states", "program": "our DFT code", "known_error": "In our tests on eleven compounds of Cr to Ni, VASP's U, which acts on other orbitals than our DFT code's, gave the d states 1 to 9 points more of the valence edge, in one made the lowest empty state another band's, and moved the d states' centre up by up to 0.4 eV and the anion's p down by up to 0.6 in the five where those were compared, while another choice of orbitals often changes a share by 10 to 60% of itself."}, "notes": ["Our DFT code projects the states on free atoms' orbitals, made orthogonal by Löwdin's method, and our own script averages over energy, so counts and shares are approximate.", "A shell's centre is the mean energy of the middle 80% of its filled states, over all its element's atoms, and its marks are the means around their 10% and 90% points. Its count includes its share of the bonds, so a formally empty shell has one too.", "What a shell has below the lowest energy that is counted, as in the 2s bands of N, O and F, is left out, so its count can be short.", "Energies are from the valence-band top, and states are counted down to −12 eV. A shell may have gaps between its marks, so its centre is a mean and needn't be a level. Weight in a distant band can pull a mark far out, and the centre too.", "The U lowers the filled states of the shell that it acts on and raises the empty ones, so these figures depend on its size.", "The shares of the highest filled and the lowest empty state are means over any states that are degenerate with them. Those within 0.3 eV can differ, since a flatter band nearby can outweigh that state.", "The rest of the states lies in shells that aren't named, such as most elements' outer s, or in no orbital, as between the atoms. Most metals' empty p shells aren't projected on, so their neighbours' counts and shares take in part of that weight.", "The empty d shell of Ca is projected on for the shares, and not for the counts.", "The d shell of Ca is wide enough to take in part of the neighbours' states, so its weight in the filled states can be too high.", "These states are calculated without spin–orbit coupling, which would split I 5p.", "The remaining notes are on the crystal's structure and ground state.", "In our tests on oxides, the gap in r²SCAN with a U missed measured ones by 0.5 eV on average, and was about as often too wide as too narrow.", "r²SCAN+U can choose the wrong magnetic order, or give one to a crystal that really has none."], "caution": "The crystal's structure or ground state is in some doubt; see the notes after the results.", "structure": {"cell": {"a": 9.971, "b": 3.955, "c": 10.973, "beta": 100.94}, "sites": [["Ca", "4i", 0.0919, 0, 0.2239], ["Fe", "4i", 0.3618, 0, 0.0001], ["O", "4i", 0.1769, 0, 0.036], ["O", "4i", 0.4802, 0, 0.8731], ["I", "4i", 0.1712, 0, 0.6522]], "relaxed_in": "r²SCAN+U (U = 2.5 eV on Fe)", "starting_structure": "a calculated one from the Open Quantum Materials Database"}, "values": {"filled_shells": {"Fe 3d": {"electrons_per_atom": 5.7, "centre_eV": -6.41, "lower_mark_eV": -7.6, "upper_mark_eV": -2.6}, "O 2p": {"electrons_per_atom": 5.2, "centre_eV": -3.47, "lower_mark_eV": -6.0, "upper_mark_eV": -1.7}, "I 5p": {"electrons_per_atom": 5.7, "centre_eV": -1.52, "lower_mark_eV": -2.4, "upper_mark_eV": -0.6}}, "shares_within_0.3_eV_of_the_valence_band_top_percent": {"I 5p": 94, "Ca 3d": 4, "O 2p": 1, "the rest": 1}, "shares_within_0.3_eV_of_the_conduction_band_bottom_percent": {"Fe 3d": 87, "O 2p": 9, "Ca 3d": 1, "the rest": 2}, "shares_of_the_highest_filled_state_percent": {"I 5p": 96, "Ca 3d": 3, "the rest": 1}, "shares_of_the_lowest_empty_state_percent": {"Fe 3d": 89, "O 2p": 6, "Ca 3d": 1, "I 5p": 1, "the rest": 3}}, "ground_state": {"method": "r²SCAN+U", "program": "our DFT code", "energy_above_hull_meV_per_atom": 28, "magnetic_order": "antiferromagnetic"}, "notes_on_the_results": {"notes": ["The remaining notes are on the crystal's structure and ground state.", "The crystal's relaxation moved far from the starting structure."]}, "run_times": {"this_property": ["Our DFT code, r²SCAN+U single point with density of states, 2 runs (20 atoms, 60 k-points, 528-point k-mesh for the density of states, spin-polarised): 2.6 to 4.4 min each on 16 vCPUs (Intel Xeon).", "Of these, the runs added for the analysis of the shells (methods run: r²SCAN+U) used 42 vCPU-minutes.", "Of these, the runs added for the analysis of the band edges (methods run: r²SCAN+U) used 70 vCPU-minutes.", "A calculation may also rest on runs that weren't added for it."]}}